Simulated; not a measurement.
{"formula": "CaCu3Ga2Ru2O12", "space_group": "C2/m", "property": "magnetic ordering temperature, exchange couplings and magnons", "method": {"name": "r²SCAN linear response, with a classical Monte Carlo", "program": "The DFT code and UppASD 6.0.2"}, "notes": ["The spins are turned slightly, with all the electrons free to relax, and the energy is mapped on E = −Σ J e·e over pairs of unit vectors, so a positive J favours parallel spins.", "In a ferrimagnet the Curie–Weiss temperature describes only the susceptibility far above the transition, and says little about the transition itself.", "The response leaves out the U with which the crystal was relaxed.", "The Curie–Weiss temperature is much rougher than an ordering temperature, and can have the wrong sign where couplings compete.", "A coupling's neighbours are the number of such pairs that an atom of its first site has, on average.", "An element's sites are numbered as they come in the structure.", "The remaining notes are on the crystal's structure and ground state.", "r²SCAN+U can choose the wrong magnetic order, or give one to a crystal that really has none.", "Where Cu is beyond divalent, the gap and the moments can be false: r²SCAN with a U gave both to LaCuO₃, whose films are paramagnetic metals (Wang et al., arXiv:2504.07369, 2025)."], "caution": "The crystal's structure or ground state is in some doubt; see the notes after the results.", "values": {"curie_temperature_K": 318, "mean_field_temperature_K": 455, "curie_weiss_temperature_K": -227, "model_keeps_the_order": true, "magnon_bandwidth_meV": 406, "spin_wave_stiffness_meV_Å2": 823, "exchange_stiffness_pJ_per_m": 4.9, "mean_spins_with_what_they_induce_μB": {"Cu1": 0.56, "Cu2": 0.71, "Cu3": 0.66, "Ru": 2.47}, "chief_couplings": [{"pair": "Cu1–Ru", "distance_Å": 3.19, "neighbours": 4, "spins": "opposed", "J_meV": -23.6}, {"pair": "Cu2–Ru", "distance_Å": 3.2, "neighbours": 4, "spins": "opposed", "J_meV": -19.7}, {"pair": "Cu3–Ru", "distance_Å": 3.2, "neighbours": 4, "spins": "opposed", "J_meV": -22.7}, {"pair": "Cu2–Cu3", "distance_Å": 3.66, "neighbours": 2, "spins": "parallel", "J_meV": -0.7}, {"pair": "Ru–Ru", "distance_Å": 3.66, "neighbours": 2, "spins": "parallel", "J_meV": 5.1}, {"pair": "Ru–Ru", "distance_Å": 5.22, "neighbours": 2, "spins": "parallel", "J_meV": -2.0}, {"pair": "Ru–Ru", "distance_Å": 5.25, "neighbours": 2, "spins": "parallel", "J_meV": -2.2}, {"pair": "Cu1–Cu3", "distance_Å": 3.7, "neighbours": 2, "spins": "parallel", "J_meV": -1.0}, {"pair": "Cu1–Cu1", "distance_Å": 6.38, "neighbours": 4, "spins": "parallel", "J_meV": 2.9}]}, "structure": {"cell": {"a": 10.446, "b": 7.327, "c": 7.401, "beta": 134.79}, "sites": [["Ca", "2a", 0, 0, 0], ["Cu", "2b", 0, 0.5, 0], ["Cu", "2c", 0, 0, 0.5], ["Cu", "2d", 0, 0.5, 0.5], ["Ga", "4f", 0.25, 0.25, 0.5], ["Ru", "4e", 0.25, 0.25, 0], ["O", "4i", 0.1771, 0, 0.4813], ["O", "4i", 0.1748, 0, 0.8708], ["O", "8j", 0.0047, 0.3056, 0.8284], ["O", "8j", 0.194, 0.3223, 0.6984]], "relaxed_in": "r²SCAN+U (U = 3 eV on Cu)", "starting_structure": "a calculated one from the Materials Project"}, "ground_state": {"method": "r²SCAN+U", "program": "dft", "energy_above_hull_meV_per_atom": 11, "magnetic_order": "ferrimagnetic"}, "notes_on_the_results": {"notes": ["In this calculation it is an insulator, with a gap of 0.38 eV. That is judged on a k-mesh, between whose points so narrow a gap may close. The moments on O2 (0.13 μB) and O4 (0.10 μB) count as induced, and not as spins. Induced moments are by Hirshfeld's partitioning.", "All of one atom's couplings add up to: Cu1 +102, Cu2 +82.6, Cu3 +98.1, Ru +145 meV. In such a sum each counts as positive where it favours this order. The model fades them out between 7 and 14 Å, and each sum is of the faded ones, though the chief couplings are given whole. In the model, parallel spins lie 110 meV per spin above this order, with the structure held.", "In the model this order is stable against every small turn, so no spiral, canting or other order lies lower.", "The magnons are from linear spin-wave theory without anisotropy. Their stiffness is the geometric mean of three principal values that run from 700 to 970 meV Å². The highest magnons lie above this calculation's gap of about 0.38 eV, though the theory assumes that they lie far below the electrons' own excitations. So their bandwidth may be far too high.", "The response is on a k-mesh of 150 points, with a smearing of 0.05 eV.", "Moments on 4d and 5d elements, here Ru, often shrink when they're turned far, which this model leaves out.", "With the same couplings, quantum spins that all had one S would have mean-field and Curie–Weiss temperatures (S + 1)/S times as large as these classical ones. But the model's moments differ in size, and if the real spins do too, no such factor holds.", "On Cu, r²SCAN's magnons are probably too high, as Sr₂CuO₂Cl₂'s are by nearly half.", "The remaining notes are on the crystal's structure and ground state.", "Another structure of this formula, one from the Materials Project in space group Pn-3, lies 11 meV per atom below the crystal.", "The crystal has moments on Ru, which has no U, and in our tests on such compounds the gap in r²SCAN+U was typically a third of HSE06's.", "The ground state leaves out spin–orbit coupling, which is strong on Ru, and can change or remove the moments, and with them the order and any gap."]}, "run_times": {"this_property": ["r²SCAN single point (20 atoms, 72 k-points, spin-polarised, light settings): 16 s on 16 vCPUs (AMD EPYC).", "r²SCAN single point with exchange couplings (20 atoms, 150 k-points, spin-polarised): 5.2 min on 16 vCPUs (Intel Xeon).", "UppASD, classical Heisenberg Monte Carlo temperature scan with the model's ground state and spin waves (5 spins and 713 couplings per cell, supercells of some thousands of spins): 2.3 min on 2 vCPUs (AMD EPYC).", "Together these used 93 vCPU-minutes."]}}